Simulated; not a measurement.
{"formula": "K2NaScF6", "space_group": "Fm-3m", "property": "lattice thermal conductivity", "of": {"temperature_K": 300}, "method": {"name": "harmonic phonons by finite displacements in r²SCAN", "program": "Our DFT code for the forces and phonopy 4.13 for the interpolation, with our own scripts for the force constants and sums", "known_error": "In our tests of r²SCAN, 11 of 136 crystals with a measured structure had an imaginary mode, and in 7 crystals whose lowest mode was at 20i to 73i cm⁻¹, VASP's lay within 9 cm⁻¹ of it."}, "notes": ["The remaining notes are on the crystal's structure and ground state.", "The gap of a halide in r²SCAN is typically 25 to 35% too narrow, by our tests."], "caution": "Some of these results are doubtful; see the notes after them.", "structure": {"cell": {"a": 8.436}, "sites": [["K", "8c", 0.25, 0.25, 0.25], ["Na", "4a", 0, 0, 0], ["Sc", "4b", 0.5, 0.5, 0.5], ["F", "24e", 0.2622, 0, 0]], "relaxed_in": "r²SCAN", "starting_structure": "a measured one from the Crystallography Open Database"}, "values": {"conductivity_W_per_m_K": null}, "ground_state": {"method": "r²SCAN", "program": "our DFT code", "energy_above_hull_meV_per_atom": 0, "magnetic_order": "none"}, "notes_on_the_results": {"notes": ["No conductivity was calculated, since the Boltzmann equation needs every phonon to be real.", "There are imaginary modes at 5 of the 8 wavevectors that were calculated. The lowest calculated mode is 66i cm⁻¹ at Γ. It has 100% of its kinetic energy on F. F moves furthest. So the crystal would distort at 0 K, unless zero-point motion prevents it. Heat can make such a structure stable, which harmonic phonons can't show."]}, "run_times": {"this_property": ["Our DFT code, r²SCAN single point, 13 runs: from 9 s (10 atoms, 4×4×4 k-mesh) to 30 s (20 atoms, 32 k-points) on 4 vCPUs (AMD EPYC), summing to 4.8 min.", "Our DFT code, r²SCAN single point, 25 runs (40 atoms, 16 k-points): 9 to 23 s each on 16 vCPUs (AMD EPYC), summing to 7.2 min.", "Our DFT code, r²SCAN DFPT permittivity and Born charges with their ground state (10 atoms, 4×4×4 k-mesh, further k-points of its own for the field's response): 15 s on 4 vCPUs (AMD EPYC).", "phonopy, phonon spectrum and thermal properties from given force constants (10 atoms): 3 s on 4 vCPUs (AMD EPYC).", "phonopy, phonon density of states from given force constants (10 atoms): 4 s on 4 vCPUs (AMD EPYC).", "Together these used 2.3 vCPU-hours."]}}